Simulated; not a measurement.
{"property": "capture of carriers at a defect's level", "host": "4H-SiC", "formula": "SiC", "space_group": "P6_3mc", "defect": "B on a site of Si next to F on a site of C", "symbol": "B_Si–F_C", "level": "(+1/0)", "lies_on": "the hexagonal site of Si and the quasi-cubic site of C", "series": ["Capture at the levels of B_Si–F_C in 4H-SiC", "Capture at the (+1/0) level of B_Si in 4H-SiC, alone and with a neighbouring defect", "Capture at the (+1/0) level of F_C in 4H-SiC, alone and with a neighbouring defect"], "method": "Every value is calculated by DFT, and not measured, in our plane-wave PAW DFT code. Each is under its method's name: the screened hybrid HSE06; DD-r²SCAN, which is r²SCAN with a share of 1/ε∞ = 0.151 of unscreened exact exchange; the middle-range hybrid HISS; or plain r²SCAN, whose gap is too narrow. The cell has 160 sites, on r²SCAN's lattice, with a shifted 2×2×2 k-mesh and smooth cutoffs centred on 510 eV (HSE06 and HISS) and 570 eV (DD-r²SCAN and r²SCAN). Each charge's start came from a search of many sites, shapes and spins in r²SCAN and HSE06, on an earlier build. HSE06 relaxed those starts. To find two states that a downhill path joins, one charge's structure is then given the other charge and relaxed. Each method relaxed both states at those spins, and followed each along the line through the minima, with closed shells kept unpolarised. Lower electronic states were searched for at both minima's structures, and not at the other points. The points take a looser SCF tolerance than the default, which moved a test's energy by under 0.2 meV. Where the carrier leaves its orbital on the defect, the difference of the two curves is extended as a straight line. Levels have Kumagai and Oba's correction (Phys. Rev. B 89, 195205), and count from that method's own band edges. The ions beyond the cell are added, as a second vibration that a point charge displaces, to the relaxation energies, Huang–Rhys factors, light, barriers and cross-sections. Cross-sections follow Alkauskas, Yan and Van de Walle (Phys. Rev. B 90, 075202), on each method's anharmonic curves. All take HSE06's electron–phonon coupling with the bands within 26 meV of the edge, uncorrected for the cell's charge, and a point charge's Sommerfeld factor at HSE06's harmonic mean mass. That analysis is by our own code. There is no spin–orbit coupling, dispersion term, vibrational entropy or narrowing of the gap by vibrations.", "lab_check": {"result": "This kind missed most of the marks that were set before it was compared with measurements. Only its levels passed. The figures are HSE06's, mostly for Si, Ge and GaN, and no gate oxide or silicon nitride was checked.", "levels": "Passed in HSE06 and DD-r²SCAN, and missed in the other two. 55 of 57 were found, and missed by 0.13 eV on average (10% of the gap), and by up to 0.67. DD-r²SCAN's missed by 0.13, HISS's by 0.18 and r²SCAN's by 0.28. Differences within a host missed by 0.14 eV, which is 90% of their mean size, though those over 0.2 eV had the right sign in 93% of pairs. The only three in oxides (Ga₂O₃ and ZnO) were all about 0.4 eV too shallow (34 to 71% of their depth). HSE06's gaps of GaN and AlN are 8% too narrow, and the other hybrids' 5 to 16% too wide. Oxides' gaps may be further off.", "relaxation_energies": "Missed. 20 were too large by 0.17 eV on average (53% of the measured mean), as an offset and not a factor, and the other hybrids' were larger still. In GaN about 0.07 eV of that comes from how the measured ones are defined. Changes within a host were good to 28%, and those over 0.1 eV had the right sign in 96% of pairs. Ten phonon energies were 37% too low, largely as they leave out the ions beyond the cell.", "light": "Missed. All 16 energies were too low, by 0.45 eV on average (17%; DD-r²SCAN's missed by 12% and HISS's by 11%) and by up to 1.3 in ZnO, though changes over 0.2 eV within a host all had the right sign. Ten widths in GaN were within 11% on average, but their order was unreliable.", "cross_sections": "Missed badly. 30 of 44 got a value. The 16 that release under three times their relaxation energy were off by a median factor of 10, and by up to 10⁵. The other 14 were off by a median factor of about 6,000, and by up to 10¹⁰ or more, nearly all too low, as were all 7 at attractive centres.", "barriers": "Missed. The cross-sections' own had a value for only 11, which missed by 0.02 eV on average, or as much as their size. Of the 16 classical barriers on the curves, 8 were under 0.1 eV, and the rest were 0.12 to 2.3 eV. So a high barrier or a small cross-section here doesn't show that the real capture is slow."}, "known_error": "A random sample, of 69 levels of 25 defects, was repeated in HSE06 in a cell about twice as large, at one k-point. In gaps over 2 eV the levels moved by 0.3% of the gap on average, the relaxation energies by 1.5% of their mean and the barriers by 5% of theirs. In narrower gaps those were 1.3%, 7% and 27%, the last mostly in a few cases. Cross-sections typically moved under twofold, but at worst by over 10⁵ (in Ge). By the later, fuller set of those repeats, about one in nine distances between the minima, and one in seven Huang–Rhys factors, moved by 10% or more. Searching 26 crossings in all coordinates changed their barriers by about 20% of their mean, and lowered 5 by over 0.1 eV. In a small cell, VASP's HSE06 repeated 172 sums of the two relaxation energies to 0.3% of their mean in the wider gaps, and to 0.5% in the narrower. In one more it ended in another electronic state, and was 55% higher. A barrier that rests on an extended curve is rough. Searching 61 defects again, with three times the random moves, found a lower state at 7 of their 183 stable charges (4%).", "definitions": "Q is the mass-weighted distance along the straight line from the higher charge's minimum (x = 0) to the lower's (x = 1). A charge's relaxation energy is its energy at the other's structure above its own minimum. Its phonon energy is from the cell's curvature along Q about that minimum, and its Huang–Rhys factor counts the phonons in its relaxation. A barrier on the curves is the least classical energy at which the two states meet, with the carrier at its band's edge. Tunnelling or a crossing off the line can make a real activation energy far lower, and a repulsive centre's field adds to it. Marcus's is (released − λ)²/4λ, for the mean relaxation energy λ, where the two are within twofold. A capture is inverted if it releases more than the final charge's relaxation energy. Light's energies are vertical ones, between the level and that band's edge. They're given where they lie in the gap and both charges keep the carrier on the defect, and don't show that it glows. A width is at half height, for a Gaussian. It takes one vibration along the line for all those in the cell, and so is narrower than they would give wherever soft and stiff ones both take part. A cross-section is for direct capture by many phonons alone, into one final structure, and is the coefficient over √(3kT/m), with the density-of-states mass. It leaves out capture through excited or hydrogen-like states, other vibrations, Auger capture and light, so a real one can be far larger. The carrier is taken to be in its band, though many oxides trap holes by themselves. A host's atom between the sites, with an empty site beside it, has sometimes just swung aside by about 1 Å, with its bonds whole. A small v is a vacancy.", "notes_with_values_in_HSE06_unless_they_name_another_method": ["Some of these results are doubtful; see the notes after them."], "band_gap_eV": {"HSE06": 3.14, "DD-r²SCAN": 3.5, "HISS": 3.68, "r²SCAN": 2.61}, "level_above_valence_band_eV": {"HSE06": 1.77, "DD-r²SCAN": 1.95, "HISS": 2.17, "r²SCAN": 1.41}, "distance_between_the_minima_u½Å": {"HSE06": 4.76, "DD-r²SCAN": 4.79, "HISS": 4.89, "r²SCAN": 4.68}, "longest_move_of_an_atom_Å": {"HSE06": 0.78, "DD-r²SCAN": 0.8, "HISS": 0.81, "r²SCAN": 0.78}, "part_of_each_relaxation_energy_from_ions_beyond_the_cell_eV": 0.09, "states": [{"charge": 1, "net_spin_μB": 1, "structure_in_HSE06": "One F lies 0.52 Å from a 4-fold site of C, with 2 Si at 1.83 to 1.85 Å. One B lies 0.47 Å from a 4-fold site of Si, with 3 C at 1.63 to 1.64 Å. Those two atoms are 2.60 Å apart.", "relaxation_energy_eV": {"HSE06": 1.35, "DD-r²SCAN": 1.37, "HISS": 1.54, "r²SCAN": 1.24}, "phonon_energy_meV": {"HSE06": 31, "DD-r²SCAN": 33, "HISS": 34, "r²SCAN": 31}, "Huang_Rhys_factor": {"HSE06": 41.0, "DD-r²SCAN": 40.0, "HISS": 44.0, "r²SCAN": 38.0}}, {"charge": 0, "net_spin_μB": 0, "structure_in_HSE06": "One F lies 0.78 Å from a 4-fold site of C, with 1 Si at 1.63 Å. One B lies 0.48 Å from a 4-fold site of Si, with 3 C at 1.63 to 1.66 Å. Those two atoms are 2.23 Å apart.", "relaxation_energy_eV": {"HSE06": 0.73, "DD-r²SCAN": 0.78, "HISS": 0.84, "r²SCAN": 0.67}, "phonon_energy_meV": {"HSE06": 32, "DD-r²SCAN": 32, "HISS": 33, "r²SCAN": 31}, "Huang_Rhys_factor": {"HSE06": 21.0, "DD-r²SCAN": 22.0, "HISS": 23.0, "r²SCAN": 19.0}}], "electron_capture": {"reaction": "B_Si–F_C(+1) + e⁻ → B_Si–F_C(0)", "centre": "attractive", "energy_released_eV": {"HSE06": 1.37, "DD-r²SCAN": 1.55, "HISS": 1.51, "r²SCAN": 1.2}, "barrier_on_the_curves_eV": {"HSE06": "not found, as the level stops moving", "DD-r²SCAN": "not found, as the level stops moving", "HISS": "not found, as the level stops moving", "r²SCAN": "not found, as the level stops moving"}, "Marcus's_barrier_eV": {"HSE06": 0.03, "DD-r²SCAN": 0.05, "HISS": 0.02, "r²SCAN": 0.02}, "emitted_light_eV": {"HSE06": 0.64, "DD-r²SCAN": 0.77, "HISS": 0.67, "r²SCAN": 0.53}, "absorbed_light_that_frees_the_carrier_eV": {"HSE06": 2.72, "DD-r²SCAN": 2.92, "HISS": 3.05, "r²SCAN": 2.44}, "no_cross_section": "The curves give none."}, "hole_capture": {"reaction": "B_Si–F_C(0) + h⁺ → B_Si–F_C(+1)", "centre": "neutral", "energy_released_eV": {"HSE06": 1.77, "DD-r²SCAN": 1.95, "HISS": 2.17, "r²SCAN": 1.41}, "barrier_rests_on_an_extended_curve_in": "HSE06, DD-r²SCAN and r²SCAN", "barrier_on_the_curves_eV": {"HSE06": 0.05, "r²SCAN": 0.01}, "Marcus's_barrier_eV": {"HSE06": 0.13, "DD-r²SCAN": 0.18, "HISS": 0.2, "r²SCAN": 0.05}, "emitted_light_eV": {"HSE06": 0.42, "DD-r²SCAN": 0.58, "HISS": 0.63, "r²SCAN": 0.16}, "its_width_at_0_K_eV": {"DD-r²SCAN": 0.46, "HISS": 0.48}, "absorbed_light_that_frees_the_carrier_eV": {"HSE06": 2.5, "DD-r²SCAN": 2.73, "HISS": 3.01, "r²SCAN": 2.08}, "direct_multiphonon_cross_section_at_300_K_cm²": {"HSE06": 1.8e-15, "DD-r²SCAN": 5.4e-16, "HISS": 4.2e-16, "r²SCAN": 6.1e-15}, "its_range_among_the_hybrids_in_decades": 0.6, "in_HSE06": {"coupling_eV_per_u½Å": 0.011, "coupling_taken_at": "B_Si–F_C(+1)", "Sommerfeld_factor_at_300_K": 1.0, "coefficient_at_300_K_cm³_per_s": 1.7e-08, "cross_section_cm²": {"150 K": 1.8e-15, "450 K": 1.9e-15}, "its_activation_energy_near_300_K_eV": 0.0}}, "agreement_between_methods": {"the_level_lies": {"in the gap's upper half": "HSE06, DD-r²SCAN, HISS and r²SCAN"}, "the_electron's_capture_is": {"inverted": "HSE06, DD-r²SCAN, HISS and r²SCAN"}, "the_hole's_capture_is": {"inverted": "HSE06, DD-r²SCAN, HISS and r²SCAN"}, "range_of_λ_among_the_hybrids_as_percent_of_its_mean": 14}, "atoms_in_HSE06": {"orbital_that_takes_the_carrier": "By Löwdin's projections at x = 0.43 and one k-point, which can make like atoms differ, it has 34% on Si3 (mostly p), 18% on Si1 (mostly p) and 5% on F1 (mostly s), and 7% on the half of the atoms that is furthest from the defect.", "bonds_and_near_distances_that_change_most_Å_from_+1_to_0": ["Si1–F1 1.825 → 2.440", "Si2–F1 1.848 → 1.631", "Si1–C4 1.828 → 1.966", "Si3–C7 1.843 → 1.968", "Si4–C6 1.935 → 1.869", "C5–Si1 1.832 → 1.878"], "columns": "atom | place at x = 0, in Å from the defect's middle | move to x = 1, in Å | moments at x = 0 and 1, in μB | Bader charges likewise", "nearest_atoms": ["F1 | 1.11 -0.40 -0.54 | -0.71 -0.07 -0.31 | 0.07 0.00 | -0.98 -0.95", "B1 | -1.11 0.40 0.54 | -0.01 0.01 -0.02 | 0.03 0.00 | 1.87 1.89", "C1 | -2.17 -0.62 -0.17 | -0.03 0.02 -0.01 | 0.01 0.00 | -2.74 -2.73", "C2 | -0.75 1.82 -0.18 | -0.03 0.02 0.00 | 0.00 0.00 | -2.73 -2.73", "C3 | -0.78 0.21 2.14 | 0.02 0.00 0.00 | 0.01 0.00 | -2.73 -2.71", "Si1 | 2.52 0.28 0.40 | -0.14 -0.29 0.09 | 0.04 0.00 | 2.91 2.16", "Si2 | 0.85 -0.68 -2.35 | -0.10 0.01 -0.08 | 0.03 0.00 | 2.92 3.00", "Si3 | 0.81 -2.74 0.47 | 0.18 0.33 0.01 | 0.37 0.00 | 2.36 2.17", "C4 | 2.37 1.98 -0.26 | -0.06 -0.16 0.02 | 0.00 0.00 | -2.87 -2.78", "C5 | 3.91 -0.71 -0.26 | 0.04 -0.03 0.02 | 0.01 0.00 | -2.87 -2.87", "C6 | -0.70 -1.58 -2.72 | -0.06 -0.02 -0.12 | 0.01 0.00 | -2.85 -2.88", "C7 | -0.75 -3.40 -0.25 | 0.12 0.14 0.01 | 0.04 0.00 | -2.88 -2.78", "Si4 | -0.73 -1.59 -4.65 | -0.03 -0.01 -0.06 | 0.00 0.00 | 2.84 2.87"]}, "curves_in_HSE06": {"columns": "x | Q in u½Å | the cell's energy in eV above its own minimum, of B_Si–F_C(+1) | of B_Si–F_C(0). Brackets mark a point that the curve leaves out, as one charge's electrons are changing their state there or before it, and a dash one that wasn't obtained.", "points": ["-0.73 | -3.46 | 2.639 | 3.218", "-0.57 | -2.71 | 1.437 | 2.062", "-0.40 | -1.93 | 0.633 | 1.294", "-0.27 | -1.29 | 0.250 | 0.927", "0.00 | 0.00 | 0.000 | 0.639", "0.14 | 0.68 | 0.043 | 0.600", "0.29 | 1.36 | 0.141 | 0.556", "0.43 | 2.04 | 0.260 | 0.467", "0.57 | 2.72 | 0.403 | 0.330", "0.71 | 3.40 | 0.599 | 0.176", "0.86 | 4.08 | 0.878 | 0.051", "1.00 | 4.76 | 1.258 | 0.000", "1.25 | 5.92 | (2.101) | 0.193", "1.42 | 6.77 | (2.624) | 0.627", "1.61 | 7.68 | – | 1.426", "1.80 | 8.57 | – | 2.634"]}, "host_crystal": {"primitive_cell_Å": ["3.0779 0.0000 0.0000", "-1.5390 2.6655 0.0000", "0.0000 0.0000 10.0772"], "supercell_matrix": [[0, 4, 0], [2, -1, -1], [-5, -2, 0]], "nearest_image_Å": 12.3, "means_over_directions_in_r²SCAN": {"optical_permittivity": 6.64, "static_permittivity": 10.0, "mean_longitudinal_optical_phonon_meV": 121}, "masses_of_one_band_and_valley_in_HSE06": {"electron": {"density_of_states": 0.35, "harmonic_mean": 0.34}, "hole": {"density_of_states": 1.6, "harmonic_mean": 0.68}}}, "notes_on_the_results": {"notes_with_values_in_HSE06_unless_they_name_another_method": ["B_Si–F_C(+1) is never the lowest charge (a negative U), by at least 0.00 eV: +2 and 0 are equal at 1.77 eV from the valence band's edge, though their lowest states and its own aren't all on one kind of site.", "In HSE06, DD-r²SCAN, HISS and r²SCAN the level stops moving along the line before it reaches the conduction band. An excited state, which an extended curve may follow, or other motions could still take it there, so this doesn't show that electrons are captured slowly.", "In HSE06, DD-r²SCAN, HISS and r²SCAN an atom moves by over 0.6 Å, so one straight vibration describes the change only roughly."]}, "run_times": ["HSE06 relaxation and search for lower electronic states in our DFT code, 3 runs (160 atoms): 25 to 56 s each on one H100.", "HSE06 in our DFT code: both charges' relaxations, the points of both curves, and the searches for lower electronic states (160 atoms): 223 s on one H100.", "HSE06 relaxation of the perfect supercell, and band edges in the primitive cell, in our DFT code (160 atoms): 17 s on one H200.", "HSE06 electron–phonon couplings with the band edges in our DFT code (160 atoms): 164 s on one H100.", "DD-r²SCAN in our DFT code: both charges' relaxations, the points of both curves, and the searches for lower electronic states (160 atoms): 336 s on one H100.", "DD-r²SCAN relaxation of the perfect supercell, and band edges in the primitive cell, in our DFT code (160 atoms): 17 s on one H200.", "HISS in our DFT code: both charges' relaxations, the points of both curves, and the searches for lower electronic states (160 atoms): 296 s on one H100.", "HISS relaxation of the perfect supercell, and band edges in the primitive cell, in our DFT code (160 atoms): 24 s on one H200.", "r²SCAN in our DFT code: both charges' relaxations, the points of both curves, and the searches for lower electronic states (160 atoms): 1,672 s on 32 vCPUs (AMD EPYC 9755).", "r²SCAN relaxation of the perfect supercell, and band edges in the primitive cell, in our DFT code (160 atoms): 28 s on 32 vCPUs (AMD EPYC)."]}